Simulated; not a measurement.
{"formula": "Cs2ZnCrS4", "space_group": "Fddd", "property": "orbital make-up of the electronic states", "method": {"name": "r²SCAN+rVV10, with Löwdin's projections of the states", "program": "our DFT code", "known_error": "In our tests on 61 crystals, our DFT code and VASP agreed within 0.05 eV on a centre and 1 point on a share nine times in ten, but another choice of orbitals often changes a share by 10 to 60% of itself, and typically moves a centre by 0.1 eV, or by 0.3 for an early metal's d and 0.7 for a metal's p."}, "notes": ["Our DFT code projects the states on free atoms' orbitals, made orthogonal by Löwdin's method, and our own script averages over energy, so counts and shares are approximate.", "A shell's centre is the mean energy of the middle 80% of its filled states, over all its element's atoms, and its marks are the means around their 10% and 90% points. Its count includes its share of the bonds, so a formally empty shell has one too.", "In our tests against measurement (in arXiv:1505.05245 and arXiv:2007.11150), r²SCAN put the d states of Zn and Cd 1.6 to 3.2 eV too high.", "Energies are from the valence-band top, and states are counted down to −17 eV. A shell may have gaps between its marks, so its centre is a mean and needn't be a level. Weight in a distant band can pull a mark far out, and the centre too.", "The shares of the highest filled and the lowest empty state are means over any states that are degenerate with them. Those within 0.3 eV can differ, since a flatter band nearby can outweigh that state.", "The rest of the states lies in shells that aren't named, such as most elements' outer s, or in no orbital, as between the atoms. Most metals' empty p shells aren't projected on, so their neighbours' counts and shares take in part of that weight.", "The empty d shell of Cs isn't projected on, so the other atoms' shares take in part of that weight.", "These states are calculated without spin–orbit coupling, which would split Cs 5p.", "The remaining notes are on the crystal's structure and ground state.", "Without a U, the gap in r²SCAN+rVV10 of a compound with moments on an open d shell can be several times too narrow.", "r²SCAN+rVV10 can choose the wrong magnetic order, or give one to a crystal that really has none."], "structure": {"origin_choice": 2, "cell": {"a": 5.703, "b": 13.587, "c": 24.264}, "sites": [["Cs", "16g", 0.125, 0.125, 0.3011], ["Zn", "8a", 0.125, 0.125, 0.125], ["Cr", "8b", 0.125, 0.125, 0.625], ["S", "32h", 0.1072, 0.2834, 0.8244]], "relaxed_in": "r²SCAN+rVV10", "starting_structure": "a calculated one from the Alexandria database"}, "values": {"filled_shells": {"Cs 5p": {"electrons_per_atom": 6.0, "centre_eV": -8.18, "lower_mark_eV": -8.4, "upper_mark_eV": -8.0}, "Zn 3d": {"electrons_per_atom": 10.0, "centre_eV": -6.59, "lower_mark_eV": -6.7, "upper_mark_eV": -6.1}, "Cr 3d": {"electrons_per_atom": 4.8, "centre_eV": -2.53, "lower_mark_eV": -5.7, "upper_mark_eV": -0.3}, "S 3p": {"electrons_per_atom": 4.9, "centre_eV": -2.35, "lower_mark_eV": -4.3, "upper_mark_eV": -0.8}}, "shares_within_0.3_eV_of_the_valence_band_top_percent": {"S 3p": 55, "Cr 3d": 39, "the rest": 5}, "shares_within_0.3_eV_of_the_conduction_band_bottom_percent": {"Cr 3d": 50, "S 3p": 40, "the rest": 10}, "shares_of_the_highest_filled_state_percent": {"S 3p": 57, "Cr 3d": 38, "the rest": 4}, "shares_of_the_lowest_empty_state_percent": {"Cr 3d": 53, "S 3p": 33, "Zn 3d": 1, "the rest": 13}}, "ground_state": {"method": "r²SCAN+rVV10", "program": "our DFT code", "energy_above_hull_meV_per_atom": 38, "magnetic_order": "antiferromagnetic"}, "notes_on_the_results": {"notes": ["The highest energy at which Cs 5p holds most of the states is −7.96 eV, and the next band begins 1.20 eV above that."]}, "run_times": {"this_property": ["Our DFT code, r²SCAN+rVV10 single point with density of states (32 atoms, 36 k-points, 240-point k-mesh for the density of states, spin-polarised): 5.4 min on 16 vCPUs (Intel Xeon)."]}}